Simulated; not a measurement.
{"formula": "Rh2FeSi", "space_group": "P4/mmm", "property": "magnetic ground state among collinear orders", "method": {"name": "r²SCAN", "program": "dft", "known_error": "On metals of V to Ni other than oxides and halides in our tests, it told rightly whether a magnet has a net moment or is an antiferromagnet in 82 of 96, made strong magnets' net moments 14% too large on average, and gave moments to 13 of 22 that have no magnetic order. Its competing phases and elements may have used any of our builds. Put on one zero, their energies agreed within 0.13 meV per atom in nine of ten, but about one magnetic run in fifty ended in another state."}, "notes": ["The moments are spins alone, and a site's is that within a sphere whose radius is about 0.4 of its atom's shortest bond.", "Moments that are too large can reverse the polarisation's sign, as they do in iron.", "r²SCAN puts the magnetic metals Cr, Fe and Co too low in energy beside many of their compounds, so one that has been made can seem unstable, most of all where that element is among its competing phases.", "In our tests r²SCAN made most magnetic metals' net moments too large, a few by over half. A weak moment can be several times too large, and even a large one may not be real."], "caution": "Some of these results are doubtful; see the notes after them.", "structure": {"cell": {"a": 2.811, "c": 6.559}, "sites": [["Rh", "2g", 0, 0, 0.2793], ["Fe", "1c", 0.5, 0.5, 0], ["Si", "1d", 0.5, 0.5, 0.5]], "relaxed_in": "r²SCAN", "starting_structure": "a calculated one from the Alexandria database"}, "values": {"magnetic_order": "ferromagnetic", "kind_of_order_is_decided_in_this_method": true, "net_moment_μB_per_formula_unit": 3.77, "magnetisation_T": 0.85, "site_moments_μB": {"Rh": 0.3, "Fe": 3.34}, "spin_polarisation_at_fermi_level_percent": -36, "list_of_orders": [{"order": "parallel spins", "energy_meV_per_magnetic_atom": 0}, {"order": "spins opposed in none of the Fe–Fe pairs at 2.81 Å, none at 3.98 Å and half at 6.55 Å", "energy_meV_per_magnetic_atom": 9.0}, {"order": "spins opposed in none of the Fe–Fe pairs at 2.81 Å, none at 3.98 Å and all at 6.55 Å", "energy_meV_per_magnetic_atom": 14.9}, {"order": "spins opposed in all of the Fe–Fe pairs at 2.81 Å, none at 3.98 Å and all at 6.55 Å", "energy_meV_per_magnetic_atom": 137}]}, "ground_state": {"method": "r²SCAN", "program": "dft", "energy_above_hull_meV_per_atom": 70}, "notes_on_the_results": {"notes": ["By their coarse meshes of k-points, the list's energies can be several meV off.", "The polarisation is averaged over about 0.1 eV, and is negative since it favours the minority spin.", "Another structure of this formula, one built by analogy with a form of Rh₂FeSn, in space group I4/mmm, lies 19 meV per atom below the crystal.", "This is the lowest state found from ten collinear starts. The list's distances and energies, per Fe, are from rougher runs with fewer k-points, on the structure relaxed from parallel spins. With the two compared states relaxed and with the full k-points, the best other state of short period (spins opposed in none of the pairs at 2.81 Å, none at 3.98 Å and all at 6.55 Å) lies 8.5 meV per Fe higher. An order that turns over less often, as with two layers up and two down, or unevenly, as with one spin in four, lies closer to parallel spins, at +7.0 meV per Fe with the full k-points, but isn't counted as the best other state. The list leaves out further states, from +156 up."]}}